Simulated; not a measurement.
{"formula": "GdBiSe3", "space_group": "R3m", "property": "magnetic ground state among collinear orders", "method": {"name": "r²SCAN+rVV10", "program": "dft", "known_error": "On compounds whose moments are Gd's in our tests, it told rightly whether a magnet has a net moment or is an antiferromagnet in 74 of 88, and gave a net moment to 14 of the 68 antiferromagnets. Its competing phases and elements may have used any of our builds. Put on one zero, their energies agreed within 0.13 meV per atom in nine of ten, but about one magnetic run in fifty ended in another state."}, "notes": ["The moments are spins alone, and a site's is that within a sphere whose radius is about 0.4 of its atom's shortest bond.", "The values with spin–orbit coupling rest on a further run, with no atom moved and the spins started along c. All the others leave it out.", "Without spin–orbit coupling, the gap in r²SCAN+rVV10 of a compound of Pb, Bi or Po can be far wider than the real one, as it is in PbTe and Bi₂Te₃.", "With spin–orbit coupling a gap in r²SCAN+rVV10 is usually too narrow, so it needn't be nearer the real one than the gap without.", "The nearest spins form triangles, whose three spins can't all be opposed. So a non-collinear order, which this search leaves out, may be lower."], "caution": "Some of these results are doubtful; see the notes after them.", "structure": {"cell": {"a": 4.152, "c": 29.1}, "sites": [["Gd", "3a", 0, 0, 0], ["Bi", "3a", 0, 0, 0.201], ["Se", "3a", 0, 0, 0.3819], ["Se", "3a", 0, 0, 0.6041], ["Se", "3a", 0, 0, 0.8156]], "relaxed_in": "r²SCAN+rVV10", "starting_structure": "a calculated one, made by putting other elements into a structure from the Materials Project or the Crystallography Open Database and relaxing it with the learned potential PET-OMat"}, "values": {"magnetic_order": "antiferromagnetic", "kind_of_order_is_decided_in_this_method": true, "net_moment_μB_per_formula_unit": 0.0, "site_moments_μB": {"Gd": [6.98, -6.98]}, "with_spin_orbit": {"sizes_of_spin_moments_μB": {"Gd": 6.95}}, "without_it_on_the_same_k_points": {"sizes_of_spin_moments_μB": {"Gd": 6.98}}, "list_of_orders": [{"order": "the ground state's order (spins opposed in 2/3 of the Gd–Gd pairs at 4.15 Å, 1/3 at 7.19 Å and 2/3 at 9.99 Å)", "energy_meV_per_magnetic_atom": -1.5}, {"order": "spins opposed in 2/3 of the Gd–Gd pairs at 4.15 Å, 2/3 at 7.19 Å and 1/3 at 9.99 Å", "energy_meV_per_magnetic_atom": -1.4}, {"order": "spins opposed in 2/3 of the Gd–Gd pairs at 4.15 Å, 2/3 at 7.19 Å and 2/3 at 9.99 Å", "energy_meV_per_magnetic_atom": -1.4}, {"order": "spins opposed in none of the Gd–Gd pairs at 4.15 Å, none at 7.19 Å and all at 9.99 Å", "energy_meV_per_magnetic_atom": -0.1}, {"order": "parallel spins", "energy_meV_per_magnetic_atom": 0}]}, "ground_state": {"method": "r²SCAN+rVV10", "program": "dft", "energy_above_hull_meV_per_atom": 54}, "notes_on_the_results": {"notes": ["By their coarse meshes of k-points, the list's energies can be several meV off.", "Spins are opposed in 2/3 of the Gd–Gd pairs at 4.15 Å.", "This is the lowest state found from five collinear starts. The list's distances and energies, per Gd, are from rougher runs with fewer k-points, on the structure relaxed from parallel spins. With the full k-points, and relaxed only where that promised a gain, this state lies 1.4 meV per Gd below parallel spins. Relaxing this order promised next to no gain, so its structure is the one to which the parallel start relaxed.", "The ground state's band edges weren't searched for again with spin–orbit coupling, so its gap with that may be too wide."]}}